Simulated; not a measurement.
{"formula": "Sr2Co2O5", "space_group": "Ima2", "property": "vacancy", "of": {"defect": "Co vacancy", "site": ["Co", "4a", 0, 0, 0.4979], "charge": 0}, "method": {"name": "r²SCAN+U (U = 2.3 eV on Co) supercell, relaxed in a fixed cell", "program": "dft", "known_error": ""}, "notes": ["It is in a ferrimagnetic supercell of 90 atoms that repeats every 11.7 Å.", "No start put an electron or a hole on a chosen atom, so a lower state in which one is trapped may have been missed.", "With a U, the energy of elemental Co has a shift that is fitted to measured formation enthalpies.", "In the compound the chemical potential of Co is at most its element's, and wherever it is lower, the vacancy costs less by as much.", "An element's sites are numbered in the order in which the structure lists them.", "The remaining notes are on the crystal's structure and ground state.", "A real form can lie above another if it is made at high pressure or temperature. DFT can also misrank two forms, as r²SCAN puts rutile above anatase, and hcp Co above bcc.", "r²SCAN+U can choose the wrong magnetic order, or give one to a crystal that really has none."], "caution": "The crystal's structure or ground state is in some doubt; see the notes after the results.", "structure": {"cell": {"a": 16.098, "b": 5.471, "c": 5.367}, "sites": [["Sr", "8c", 0.1098, 0.0094, 0], ["Co", "4a", 0, 0, 0.4979], ["Co", "4b", 0.25, 0.5624, 0.0355], ["O", "4b", 0.25, 0.6185, 0.3901], ["O", "8c", 0.0043, 0.7486, 0.2494], ["O", "8c", 0.1436, 0.0312, 0.4877]], "relaxed_in": "r²SCAN+U (U = 2.3 eV on Co)", "starting_structure": "a measured one from the Crystallography Open Database"}, "values": {"formation_energy_with_its_atom_put_in_its_element_eV": 2.72, "the_same_with_no_atom_moved_eV": 4.97, "element_as": "Co's fitted energy", "change_of_net_moment_muB": -2.4}, "ground_state": {"method": "r²SCAN+U", "program": "dft", "energy_above_hull_meV_per_atom": 28, "magnetic_order": "ferrimagnetic", "kind_of_order_is_decided_in_this_method": false}, "notes_on_the_results": {"notes": ["Of the sites that DFT relaxed, the cheapest is Co1.", "Relaxing moves the nearest atoms: 4 O by 0.21 Å outwards.", "A learned potential (PET-OMat) gave DFT its first guesses, and found no other low minimum by pushing the atoms around this vacancy. Also relaxed: Co2 from its first guess, 1.36 eV higher (its largest move is O's 1.00 Å and its shortest new contact is Co–O at 1.84 Å); Co2 from the undistorted crystal, 1.45 eV higher (its largest move is O's 0.57 Å and its shortest new contact is Co–O at 1.83 Å). That comparison is only on the relaxation's coarser k-points.", "The remaining notes are on the crystal's structure and ground state.", "Another structure of this formula, one from the Materials Project in space group Pnma, lies 26 meV per atom below the crystal.", "The magnetic order is undecided, since the lowest states are too close to rank with confidence.", "The crystal comes out as a metal with its U, which suits insulators: a U favours moments, and an order of charges or orbitals that would open a gap can be missed."]}, "run_times": {"this_property": ["The learned potential PET-OMat, relaxations of a supercell with a vacancy (89 atoms, 2 defect positions): 1.8 min on 16 vCPUs (AMD EPYC).", "r²SCAN+U relaxation in a fixed cell, 4 runs (16 k-points, spin-polarised): from 4.6 min (90 atoms, 6 steps) to 10 min (89 atoms, 12 steps) on 16 vCPUs (AMD EPYC), summing to 27 min.", "r²SCAN+U single point, 3 runs (spin-polarised): from 1.9 min (18 atoms, 625 k-points) to 10 min (89 atoms, 16 k-points) on 16 vCPUs (AMD EPYC), summing to 14 min.", "r²SCAN+U single point (18 atoms, 80 k-points, spin-polarised): 75 s on 4 vCPUs (AMD EPYC).", "r²SCAN+U single point (89 atoms, 5×5×5 k-mesh, spin-polarised): 17 min on 32 vCPUs (AMD EPYC).", "Together these used 21 vCPU-hours.", "Its runs, timed or not, include those on the perfect crystal, but not any shared ones behind its element's energy."]}}